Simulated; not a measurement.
{"formula": "Bi2CuTiO6", "space_group": "P2_1/c", "property": "electric field gradients and quadrupole couplings", "method": {"name": "r²SCAN+U (U = 3 eV on Cu and 1.4 eV on Ti)", "program": "dft", "known_error": "In our tests on 74 crystals, none a known magnet or with a U, 83 quadrupole couplings lay typically 10% from the measured ones, but small ones can be far off, and in four salts with nearly degenerate d orbitals Fe's Mössbauer splittings were mostly 1.6 to 3 times too large."}, "notes": ["The gradients are for atoms at rest. Vzz is the tensor's principal value of largest size. A coupling is the size of eQVzz/h, for the isotope's tabulated quadrupole moment Q (Stone, IAEA, INDC(NDS)-0833, 2021, and for Bi arXiv:2503.19488). A site's number counts its element's sites in the structure's order. The gradients are calculated with harder PAW data than usual, which can change the gradients at elements other than Bi by about a tenth.", "Spin–orbit coupling is left out, which can move the gradients at and beside Bi. In our tests it moved some heavy elements' by next to nothing, and Bi's in Bi₂Se₃ by over half.", "The gradients are those of the magnetic state, whose order, uneven filling of the orbitals or slight distortion can give a site a gradient or an asymmetry that the structure's symmetry forbids. Where it makes a site's atoms differ, the largest is given. An NQR line leaves out the hyperfine field of that order, which would split it.", "The remaining notes are on the crystal's structure and ground state.", "In our tests on ten oxides and oxychlorides of divalent Cu, the gap in r²SCAN with a U missed measured ones by 0.4 eV on average, and was from 1.0 too narrow to 0.4 too wide.", "r²SCAN+U can choose the wrong magnetic order, or give one to a crystal that really has none.", "Where Cu is beyond divalent, the gap and the moments can be false: r²SCAN with a U gave both to LaCuO₃, whose films are paramagnetic metals (Wang et al., arXiv:2504.07369, 2025)."], "caution": "The crystal's structure or ground state is in some doubt; see the notes after the results.", "structure": {"cell": {"a": 5.323, "b": 5.515, "c": 9.806, "beta": 121.38}, "sites": [["Bi", "4e", 0.2205, 0.0469, 0.7396], ["Cu", "2a", 0, 0, 0], ["Ti", "2d", 0.5, 0, 0.5], ["O", "4e", 0.1569, 0.2028, 0.4565], ["O", "4e", 0.237, 0.7116, 0.4379], ["O", "4e", 0.3868, 0.0422, 0.2776]], "relaxed_in": "r²SCAN+U (U = 3 eV on Cu and 1.4 eV on Ti)", "starting_structure": "a calculated one from the Alexandria database"}, "values": {"sites": {"Bi": {"Vzz_1e21_V_per_m2": 15.7, "asymmetry": 0.76, "Vzz_axis": "at 87° to its shortest bond (to O)", "isotope": "209Bi", "quadrupole_coupling_size_MHz": 160, "highest_NQR_line_MHz": 25.4}, "Cu": {"Vzz_1e21_V_per_m2": -18.1, "asymmetry": 0.1, "isotope": "63Cu", "quadrupole_coupling_size_MHz": 96.0, "highest_NQR_line_MHz": 48.1}, "Ti": {"Vzz_1e21_V_per_m2": -2.64, "asymmetry": 0.34, "isotope": "49Ti", "quadrupole_coupling_size_MHz": 15.8, "highest_NQR_line_MHz": 3.34}, "O1": {"Vzz_1e21_V_per_m2": 2.64, "asymmetry": 0.63, "isotope": "17O", "quadrupole_coupling_size_MHz": 1.63, "highest_NQR_line_MHz": 0.459}, "O2": {"Vzz_1e21_V_per_m2": 2.17, "asymmetry": 0.07, "isotope": "17O", "quadrupole_coupling_size_MHz": 1.35, "highest_NQR_line_MHz": 0.403}, "O3": {"Vzz_1e21_V_per_m2": 3.2, "asymmetry": 0.25, "isotope": "17O", "quadrupole_coupling_size_MHz": 1.98, "highest_NQR_line_MHz": 0.588}}}, "ground_state": {"method": "r²SCAN+U", "program": "dft", "energy_above_hull_meV_per_atom": 78, "magnetic_order": "antiferromagnetic"}, "notes_on_the_results": {"notes": ["By Löwdin's projections, Bi's p orbital along the axis of Vzz holds 0.51 electrons, and the two across it 0.53 each on average. These counts move charge from anions to cations, so they compare only between sites with like neighbours, and to about 0.03 electron. In our tests an imbalance of under 0.2 electron followed the gradient poorly.", "The remaining notes are on the crystal's structure and ground state.", "The electrons with a U may settle in several states, and this is the lowest that a search found in this cell."]}, "run_times": {"this_property": ["r²SCAN+U single point with electric field gradients (40 atoms, 100 k-points, spin-polarised, 800 eV cutoff): 3.3 min on 16 vCPUs (AMD EPYC).", "r²SCAN+U single point (40 atoms, 100 k-points, spin-polarised): 1.8 min on 16 vCPUs (AMD EPYC).", "Together these used 82 vCPU-minutes."]}}